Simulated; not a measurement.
{"property": "the formation energy and dipole of a step, from a vicinal face", "crystal": "fcc Cu", "terrace": "(100)", "step": "the step along [011]", "vicinal_face": "(3 -1 1)", "PBEsol_sizes_ang": {"terraces' width": 3.79, "step's period": 2.52, "step's height": 1.78}, "series": ["The step along [011] on Cu(100), by the terraces' width", "The step along [011] between (100) terraces, on the (3 -1 1) faces of fcc crystals, by the crystal"], "method": "Plane-wave PAW DFT in VASP 6.6.1, in r²SCAN+rVV10, PBEsol, RPBE and LDA, with the dataset Cu (made for PBE), a cutoff of 400 eV and 0.3 eV of first-order Methfessel–Paxton smearing, from which the energies are extrapolated to none. In rVV10, b is 11.95. PBEsol relaxed the atoms, keeping their symmetry, until no force passed 0.008 eV/Å, with rough real-space projectors and 72 k-points in the whole zone. Each method's energy is a single point on that structure, stretched to the method's own bulk lattice, on 364 k-points in PBEsol and as dense a mesh in the others. Each slab's energy includes a small correction for the truncation of its Ewald sum. The runs have no spin. There is no spin–orbit, zero-point or thermal term. No reconstruction was tried, though some real faces and edges have one.", "definitions": "A vicinal face is a regular staircase of terraces and steps, each one layer high. The step's energy is the face's energy less that of its terraces, for each period or length of step, so it includes the steps' interaction at this spacing. The terraces' part is read from a straight line through the energies of relaxed flat slabs of 4 to 15 layers, whose single points have 1936 k-points, at as many Cu atoms for the area projected on the terrace. That fit, and the mean that gives the terrace's work function, weight the thicker slabs more. The dipole is the fall in the work function from the flat terrace's, times the face's area for each period of step and the vacuum's permittivity, and is positive with its positive end outward. Each slab was cut from the bulk crystal with a centre of inversion, so that its two faces are alike, and no atom is held. Lengths are in Å, and atoms are listed from the outermost in. Neighbours are those within 3.03 Å as cut. An atom's move and the mean change in its distances to them are from the slab as cut. Its d centre is the mean energy of its filled d states, relative to the Fermi level.", "known_errors": "This method missed our check against 13 measured step energies, some of which are free energies at high temperature. r²SCAN+rVV10's median error was 17% (PBEsol 11%, LDA 14%, RPBE 41%), within our mark of 20%, but only 61% of clearly different pairs came in the right order, where we asked for 80%. Its eight values on Cu, Ag, Pt and Pb were all within 20%, and two on TiN(100) within 31%. On Nb(110) it was five times the measured value, whose surface probably held oxygen. Its dipoles were 28% under the measured one on Cu(111), and 76% under on Pt(111). In PBEsol tests, steps' energies on Cu(111), Cu(100), Ru(0001), Mo(110) and Ir(111) stayed within ±1.5% in slabs 16 to 24 Å thick. Al's were up to 17% higher at 18 Å than at 24 Å with a denser k-mesh and wider smearing, and their dipoles were up to 3.5 times as large, or of the other sign. From 24 to 36 Å, four of Al's then stayed within ±3%, though their dipoles still moved by 10 to 28%. One on Ir(110) varied by ±9% from 18 to 30 Å, one on Pb(100) by ±10% from 18 to 24 Å, and one on Pb(111) by ±13% from 18 to 36 Å. On wide terraces of Cu and Ag, a k-mesh 1.7 times as dense each way moved them by 1 to 3%. Relaxing in each method moved those on Cu, Ru, Mo and TiN(100) by at most 0.5%. None of 13 steps found a lower structure when shaken in a cell twice as long.", "step_energy_meV_per_period": {"r²SCAN+rVV10": 200, "PBEsol": 186, "RPBE": 140, "LDA": 198}, "step_energy_meV_per_ang": {"r²SCAN+rVV10": 79.4, "PBEsol": 73.8, "RPBE": 53.7, "LDA": 79.3}, "agreement": "The methods agree on its sign, and their range is 34% of their mean.", "changes_in_PBEsol's_energy_per_period_in_numerical_checks": {"a slab about 13 Å thick in place of 18": "+0 meV (0%)", "a k-mesh about 1.25 times as coarse each way": "+5 meV (2%)", "the two flat slabs of the nearest thicknesses in place of the line through all": "+1 meV (0%)"}, "vicinal_face's_surface_energy_J_per_m2": {"r²SCAN+rVV10": 2.107, "PBEsol": 1.901, "RPBE": 1.307, "LDA": 2.09}, "vicinal_face's_work_function_eV": {"r²SCAN+rVV10": 4.49, "PBEsol": 4.52, "RPBE": 4.21, "LDA": 4.79}, "step_dipole_debye_per_period": {"r²SCAN+rVV10": 0.034, "PBEsol": 0.033, "RPBE": 0.031, "LDA": 0.031}, "change_in_PBEsol's_dipole_on_the_thinner_slab": "-0.012 debye (35%)", "in_PBEsol": {"missing_neighbours_per_period_beyond_the_terraces'": 1.0, "estimate_from_the_terrace's_energy_and_square_roots_of_neighbour_counts_meV_per_period": 186, "fall_in_the_step's_energy_by_relaxation_meV_per_period": 28, "slab": {"face": "(3 -1 1)", "atoms": {"Cu": 15}, "thickness_in_the_terrace's_layers": 10.0, "cell_ang": [[2.524, 0.0, 0.0], [1.262, 4.186, 0.0], [0.0, 0.0, 27.1]], "upper_face's_atoms_that_lack_neighbours": ["Cu at 1.26 3.43 20.97; 7 neighbours; moved by +0.00 +0.01 -0.11; bonds -2.0%; d centre -2.40 eV", "Cu at 1.26 1.15 20.05; 10 neighbours; moved by +0.00 +0.01 +0.04; bonds -0.3%; d centre -2.68 eV"]}}, "terrace's_surface_energy_J_per_m2": {"r²SCAN+rVV10": 1.994, "PBEsol": 1.789, "RPBE": 1.225, "LDA": 1.971}, "terrace's_work_function_eV": {"r²SCAN+rVV10": 4.61, "PBEsol": 4.64, "RPBE": 4.31, "LDA": 4.9}, "bulk_lattices_ang": {"r²SCAN+rVV10": {"a": 3.571}, "PBEsol": {"a": 3.57}, "RPBE": {"a": 3.677}, "LDA": {"a": 3.528}}, "doubts": ["Some of these results are doubtful; see the notes after them."], "notes_on_the_results": {"doubts": ["The thinner slab moves PBEsol's dipole of 0.033 debye by 0.012, so the dipoles are only rough."]}, "run_times": ["r²SCAN+rVV10 fit of a bulk lattice, in VASP (1 atoms): 269 s on 16 vCPUs (AMD EPYC).", "PBEsol fit of a bulk lattice, in VASP (1 atoms): 50 s on 16 vCPUs (AMD EPYC).", "RPBE fit of a bulk lattice, in VASP (1 atoms): 55 s on 16 vCPUs (AMD EPYC).", "LDA fit of a bulk lattice, in VASP (1 atoms): 34 s on 16 vCPUs (AMD EPYC).", "PBEsol relaxation of a slab, in VASP, 14 runs (4 to 15 atoms): 52 to 843 s each on 16 vCPUs (AMD EPYC).", "r²SCAN+rVV10 single point of a slab, in VASP, 14 runs (4 to 15 atoms): 203 to 3,147 s each on 16 vCPUs (AMD EPYC).", "PBEsol single point of a slab, in VASP, 15 runs (4 to 15 atoms): 69 to 929 s each on 16 vCPUs (AMD EPYC).", "RPBE single point of a slab, in VASP, 13 runs (4 to 15 atoms): 66 to 884 s each on 16 vCPUs (AMD EPYC).", "LDA single point of a slab, in VASP, 13 runs (4 to 15 atoms): 57 to 1,353 s each on 16 vCPUs (AMD EPYC)."]}